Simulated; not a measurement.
{"material": "amorphous Sm₀.₇B₀.₃O₁.₅ on GaN", "family": "amorphous insulators on GaN and silicon carbide", "design": {"channel": "GaN", "host": "Sm", "guest": "B", "share": 0.3, "nitrogen": 0}, "what": "one periodic stack of amorphous Sm₀.₇B₀.₃O₁.₅ and GaN(0001), with two interfaces", "formula": "Ga120Sm31B13H18N120O75", "method": "Quenched from the melt with the learned potential PET-MAD, and partly relaxed in r²SCAN (our DFT code) with the channel's inner planes held. The barriers use this stack's line-up, HSE06 edges for the channel, and dielectric-dependent PBE0 edges for the vibrating glass. The channel is two mirrored halves, whose backs are capped with hydrogen and face each other across a gap.", "check_against_measurements": {"summary": "Barriers for holes were compared with 18 photoemission values from three groups, mostly of simple oxides on GaN. A change of insulator within one group's values was 0.63 eV off, against 1.03 eV for predicting no change, but among the metal oxides alone it was hardly better than predicting no change. Barriers for electrons failed the same check (1.6 eV off, no better than no change), and oxynitrides, the interface's own dipole and the other properties are unchecked.", "properties": {"barrier for holes": {"bar": "missed, with an error in a change of 0.63 eV, where 0.5 was allowed and predicting no change gives 1.03", "least_change_taken_as_resolved": "0.65 eV"}}, "failed": {"barrier for electrons": "an error in a change of 1.63 eV, against a bar of 0.50 and 1.60 for predicting no change"}}, "known_limit": "Against 12 measured cases on GaN and SiC, ten of this method's conduction edges were within about 0.8 eV, as often high as low. MgO's was about 3 eV too low, and that of an oxide of Al and Ti 1.5 eV too high. So a change in the barrier for electrons between insulators was no better than predicting none. Where our DFT code holds a lanthanide's 4f shell in the core, it uses pslibrary's PAW files with an added f projector. That projector was set by agreement with VASP, so a repeat in VASP isn't wholly independent.", "caveats": ["The learned potential treated Sm as Y. DFT has Sm with its 4f shell in the core, so the edges leave out any 4f levels.", "By our own rule, a cell is partly crystallised if its cations' strongest Bragg peak is over half a perfect crystal's. Glassy ones have 0.15 to 0.4 of it, and some lie between.", "The hybrid's gaps of these glasses can miss those of real films by about 2 eV either way. Silica's is 9.9 eV against a measured 8.9 (Afanas'ev and Stesmans, 2000), and MgO's barriers on GaN are 2.3 eV for holes and 0.1 for electrons, against a measured 1.2 and 2.8 (Supardan and colleagues, 2019)."], "quench_ps": 13.8, "partly_crystallised": false, "strongest_bragg_peak_of_the_cations": 0.264, "barriers_ev": {"electrons": 2.152, "holes": 0.81}, "r2scan_gap_at_one_k_point_ev": 2.009, "largest_force_left_ev_angstrom": 0.257, "structure_from_learned_potential": {"lattice_angstrom": [[9.567, 5.524, 0.0], [-9.567, 5.524, 0.0], [0.0, 0.0, 46.245]], "sites_fractional": [["Ga", 0.0058, 0.5008, 0.6079], ["Ga", 0.1753, 0.836, 0.6064], ["Ga", 0.9962, 0.9935, 0.6101], ["Ga", 0.1674, 0.3313, 0.6076], ["Ga", 0.3336, 0.6674, 0.6075], ["Ga", 0.3363, 0.1683, 0.6098], ["Ga", 0.5054, 0.4986, 0.6082], ["Ga", 0.6645, 0.8323, 0.6061], ["Ga", 0.4988, 0.0005, 0.603], ["Ga", 0.6709, 0.328, 0.6096], ["Ga", 0.8355, 0.6626, 0.5979], ["Ga", 0.8299, 0.1576, 0.607], ["N", 0.1675, 0.667, 0.5925], ["N", 0.3328, 0.0041, 0.5919], ["N", 0.1646, 0.1609, 0.5946], ["N", 0.3374, 0.4997, 0.5938], ["N", 0.499, 0.8317, 0.5919], ["N", 0.5053, 0.3322, 0.5942], ["N", 0.6688, 0.6656, 0.5923], ["N", 0.8348, 0.9946, 0.5927], ["N", 0.6683, 0.1656, 0.5922], ["N", 0.8352, 0.495, 0.593], ["N", 0.0043, 0.8318, 0.5936], ["N", 0.9986, 0.3298, 0.5938], ["Ga", 0.1669, 0.6666, 0.5507], ["Ga", 0.3331, 0.0016, 0.5502], ["Ga", 0.1668, 0.1659, 0.5519], ["Ga", 0.3337, 0.4998, 0.5514], ["Ga", 0.4993, 0.8325, 0.5502], ["Ga", 0.5005, 0.3326, 0.5518], ["Ga", 0.6645, 0.6663, 0.5496], ["Ga", 0.8342, 0.9997, 0.5509], ["Ga", 0.6675, 0.1672, 0.5504], ["Ga", 0.8333, 0.4962, 0.55], ["Ga", 0.0031, 0.8362, 0.5501], ["Ga", 0.0001, 0.3325, 0.5513], ["N", 0.0, 0.5, 0.5367], ["N", 0.1667, 0.8333, 0.5367], ["N", 0.0, 0.0, 0.5367], ["N", 0.1667, 0.3333, 0.5367], ["N", 0.3333, 0.6667, 0.5367], ["N", 0.3333, 0.1667, 0.5367], ["N", 0.5, 0.5, 0.5367], ["N", 0.6667, 0.8333, 0.5367], ["N", 0.5, 0.0, 0.5367], ["N", 0.6667, 0.3333, 0.5367], ["N", 0.8333, 0.6667, 0.5367], ["N", 0.8333, 0.1667, 0.5367], ["Ga", 0.0, 0.5, 0.4944], ["Ga", 0.1667, 0.8333, 0.4944], ["Ga", 0.0, 0.0, 0.4944], ["Ga", 0.1667, 0.3333, 0.4944], ["Ga", 0.3333, 0.6667, 0.4944], ["Ga", 0.3333, 0.1667, 0.4944], ["Ga", 0.5, 0.5, 0.4944], ["Ga", 0.6667, 0.8333, 0.4944], ["Ga", 0.5, 0.0, 0.4944], ["Ga", 0.6667, 0.3333, 0.4944], ["Ga", 0.8333, 0.6667, 0.4944], ["Ga", 0.8333, 0.1667, 0.4944], ["N", 0.1667, 0.6667, 0.4805], ["N", 0.3333, 1.0, 0.4805], ["N", 0.1667, 0.1667, 0.4805], ["N", 0.3333, 0.5, 0.4805], ["N", 0.5, 0.8333, 0.4805], ["N", 0.5, 0.3333, 0.4805], ["N", 0.6667, 0.6667, 0.4805], ["N", 0.8333, 1.0, 0.4805], ["N", 0.6667, 0.1667, 0.4805], ["N", 0.8333, 0.5, 0.4805], ["N", 0.0, 0.8333, 0.4805], ["N", 1.0, 0.3333, 0.4805], ["Ga", 0.1667, 0.6667, 0.4382], ["Ga", 0.3333, 1.0, 0.4382], ["Ga", 0.1667, 0.1667, 0.4382], ["Ga", 0.3333, 0.5, 0.4382], ["Ga", 0.5, 0.8333, 0.4382], ["Ga", 0.5, 0.3333, 0.4382], ["Ga", 0.6667, 0.6667, 0.4382], ["Ga", 0.8333, 1.0, 0.4382], ["Ga", 0.6667, 0.1667, 0.4382], ["Ga", 0.8333, 0.5, 0.4382], ["Ga", 0.0, 0.8333, 0.4382], ["Ga", 1.0, 0.3333, 0.4382], ["N", 0.0, 0.5, 0.4244], ["N", 0.1667, 0.8333, 0.4244], ["N", 0.0, 0.0, 0.4244], ["N", 0.1667, 0.3333, 0.4244], ["N", 0.3333, 0.6667, 0.4244], ["N", 0.3333, 0.1667, 0.4244], ["N", 0.5, 0.5, 0.4244], ["N", 0.6667, 0.8333, 0.4244], ["N", 0.5, 0.0, 0.4244], ["N", 0.6667, 0.3333, 0.4244], ["N", 0.8333, 0.6667, 0.4244], ["N", 0.8333, 0.1667, 0.4244], ["Ga", 0.0, 0.5, 0.3821], ["Ga", 0.1667, 0.8333, 0.3821], ["Ga", 0.0, 0.0, 0.3821], ["Ga", 0.1667, 0.3333, 0.3821], ["Ga", 0.3333, 0.6667, 0.3821], ["Ga", 0.3333, 0.1667, 0.3821], ["Ga", 0.5, 0.5, 0.3821], ["Ga", 0.6667, 0.8333, 0.3821], ["Ga", 0.5, 0.0, 0.3821], ["Ga", 0.6667, 0.3333, 0.3821], ["Ga", 0.8333, 0.6667, 0.3821], ["Ga", 0.8333, 0.1667, 0.3821], ["N", 0.1667, 0.6667, 0.3682], ["N", 0.3333, 1.0, 0.3682], ["N", 0.1667, 0.1667, 0.3682], ["N", 0.3333, 0.5, 0.3682], ["N", 0.5, 0.8333, 0.3682], ["N", 0.5, 0.3333, 0.3682], ["N", 0.6667, 0.6667, 0.3682], ["N", 0.8333, 1.0, 0.3682], ["N", 0.6667, 0.1667, 0.3682], ["N", 0.8333, 0.5, 0.3682], ["N", 0.0, 0.8333, 0.3682], ["N", 1.0, 0.3333, 0.3682], ["H", 0.3333, 1.0, 0.3462], ["H", 0.1667, 0.1667, 0.3462], ["H", 0.3333, 0.5, 0.3462], ["H", 0.5, 0.8333, 0.3462], ["H", 0.6667, 0.6667, 0.3462], ["H", 0.6667, 0.1667, 0.3462], ["H", 0.8333, 0.5, 0.3462], ["H", 0.0, 0.8333, 0.3462], ["H", 1.0, 0.3333, 0.3462], ["Ga", 0.0007, 0.4988, 0.9977], ["Ga", 0.1632, 0.8276, 0.9997], ["Ga", 0.0051, 0.0016, 0.9989], ["Ga", 0.1678, 0.3327, 1.0], ["Ga", 0.3355, 0.6691, 0.9992], ["Ga", 0.3332, 0.1645, 0.9993], ["Ga", 0.4971, 0.4995, 0.0082], ["Ga", 0.6687, 0.8348, 0.0021], ["Ga", 0.5038, 0.0008, 0.0035], ["Ga", 0.6693, 0.3365, 0.9986], ["Ga", 0.8309, 0.6673, 0.9967], ["Ga", 0.8364, 0.1678, 0.0029], ["N", 0.1666, 0.6624, 0.0137], ["N", 0.3345, 0.9983, 0.0139], ["N", 0.1692, 0.1673, 0.0141], ["N", 0.3316, 0.5007, 0.0149], ["N", 0.5016, 0.8327, 0.015], ["N", 0.5007, 0.3331, 0.0138], ["N", 0.6655, 0.6672, 0.0142], ["N", 0.8368, 0.9996, 0.0145], ["N", 0.6685, 0.1711, 0.0147], ["N", 0.8354, 0.504, 0.0124], ["N", 0.9968, 0.8309, 0.013], ["N", 0.0019, 0.3332, 0.0141], ["Ga", 0.1662, 0.6658, 0.0556], ["Ga", 0.3326, 0.9993, 0.0562], ["Ga", 0.1667, 0.1665, 0.0559], ["Ga", 0.3311, 0.5001, 0.0572], ["Ga", 0.4996, 0.8324, 0.0569], ["Ga", 0.5001, 0.331, 0.0567], ["Ga", 0.669, 0.6684, 0.0571], ["Ga", 0.8349, 0.0003, 0.0565], ["Ga", 0.6671, 0.1679, 0.0568], ["Ga", 0.8345, 0.5013, 0.0549], ["Ga", 0.9995, 0.8329, 0.0553], ["Ga", 0.0008, 0.3344, 0.0562], ["N", 0.0, 0.5, 0.07], ["N", 0.1667, 0.8333, 0.07], ["N", 0.0, 0.0, 0.07], ["N", 0.1667, 0.3333, 0.07], ["N", 0.3333, 0.6667, 0.07], ["N", 0.3333, 0.1667, 0.07], ["N", 0.5, 0.5, 0.07], ["N", 0.6667, 0.8333, 0.07], ["N", 0.5, 0.0, 0.07], ["N", 0.6667, 0.3333, 0.07], ["N", 0.8333, 0.6667, 0.07], ["N", 0.8333, 0.1667, 0.07], ["Ga", 0.0, 0.5, 0.1123], ["Ga", 0.1667, 0.8333, 0.1123], ["Ga", 0.0, 0.0, 0.1123], ["Ga", 0.1667, 0.3333, 0.1123], ["Ga", 0.3333, 0.6667, 0.1123], ["Ga", 0.3333, 0.1667, 0.1123], ["Ga", 0.5, 0.5, 0.1123], ["Ga", 0.6667, 0.8333, 0.1123], ["Ga", 0.5, 0.0, 0.1123], ["Ga", 0.6667, 0.3333, 0.1123], ["Ga", 0.8333, 0.6667, 0.1123], ["Ga", 0.8333, 0.1667, 0.1123], ["N", 0.1667, 0.6667, 0.1262], ["N", 0.3333, 1.0, 0.1262], ["N", 0.1667, 0.1667, 0.1262], ["N", 0.3333, 0.5, 0.1262], ["N", 0.5, 0.8333, 0.1262], ["N", 0.5, 0.3333, 0.1262], ["N", 0.6667, 0.6667, 0.1262], ["N", 0.8333, 1.0, 0.1262], ["N", 0.6667, 0.1667, 0.1262], ["N", 0.8333, 0.5, 0.1262], ["N", 0.0, 0.8333, 0.1262], ["N", 1.0, 0.3333, 0.1262], ["Ga", 0.1667, 0.6667, 0.1685], ["Ga", 0.3333, 1.0, 0.1685], ["Ga", 0.1667, 0.1667, 0.1685], ["Ga", 0.3333, 0.5, 0.1685], ["Ga", 0.5, 0.8333, 0.1685], ["Ga", 0.5, 0.3333, 0.1685], ["Ga", 0.6667, 0.6667, 0.1685], ["Ga", 0.8333, 1.0, 0.1685], ["Ga", 0.6667, 0.1667, 0.1685], ["Ga", 0.8333, 0.5, 0.1685], ["Ga", 0.0, 0.8333, 0.1685], ["Ga", 1.0, 0.3333, 0.1685], ["N", 0.0, 0.5, 0.1823], ["N", 0.1667, 0.8333, 0.1823], ["N", 0.0, 0.0, 0.1823], ["N", 0.1667, 0.3333, 0.1823], ["N", 0.3333, 0.6667, 0.1823], ["N", 0.3333, 0.1667, 0.1823], ["N", 0.5, 0.5, 0.1823], ["N", 0.6667, 0.8333, 0.1823], ["N", 0.5, 0.0, 0.1823], ["N", 0.6667, 0.3333, 0.1823], ["N", 0.8333, 0.6667, 0.1823], ["N", 0.8333, 0.1667, 0.1823], ["Ga", 0.0, 0.5, 0.2246], ["Ga", 0.1667, 0.8333, 0.2246], ["Ga", 0.0, 0.0, 0.2246], ["Ga", 0.1667, 0.3333, 0.2246], ["Ga", 0.3333, 0.6667, 0.2246], ["Ga", 0.3333, 0.1667, 0.2246], ["Ga", 0.5, 0.5, 0.2246], ["Ga", 0.6667, 0.8333, 0.2246], ["Ga", 0.5, 0.0, 0.2246], ["Ga", 0.6667, 0.3333, 0.2246], ["Ga", 0.8333, 0.6667, 0.2246], ["Ga", 0.8333, 0.1667, 0.2246], ["N", 0.1667, 0.6667, 0.2385], ["N", 0.3333, 1.0, 0.2385], ["N", 0.1667, 0.1667, 0.2385], ["N", 0.3333, 0.5, 0.2385], ["N", 0.5, 0.8333, 0.2385], ["N", 0.5, 0.3333, 0.2385], ["N", 0.6667, 0.6667, 0.2385], ["N", 0.8333, 1.0, 0.2385], ["N", 0.6667, 0.1667, 0.2385], ["N", 0.8333, 0.5, 0.2385], ["N", 0.0, 0.8333, 0.2385], ["N", 1.0, 0.3333, 0.2385], ["H", 0.3333, 1.0, 0.2605], ["H", 0.1667, 0.1667, 0.2605], ["H", 0.3333, 0.5, 0.2605], ["H", 0.5, 0.8333, 0.2605], ["H", 0.6667, 0.6667, 0.2605], ["H", 0.6667, 0.1667, 0.2605], ["H", 0.8333, 0.5, 0.2605], ["H", 0.0, 0.8333, 0.2605], ["H", 1.0, 0.3333, 0.2605], ["O", 0.8988, 0.5654, 0.7818], ["O", 0.9143, 0.8079, 0.7439], ["O", 0.4682, 0.3932, 0.7926], ["O", 0.7179, 0.8743, 0.8997], ["O", 0.2733, 0.4191, 0.7584], ["O", 0.0328, 0.2788, 0.8], ["O", 0.5147, 0.9834, 0.7519], ["O", 0.6705, 0.3467, 0.9593], ["O", 0.3603, 0.6658, 0.9606], ["Sm", 0.8524, 0.7907, 0.8573], ["B", 0.0495, 0.277, 0.8921], ["O", 0.3442, 0.1835, 0.6495], ["Sm", 0.1823, 0.7907, 0.8279], ["O", 0.257, 0.0413, 0.9071], ["O", 0.9021, 0.613, 0.8627], ["B", 0.673, 0.0046, 0.9606], ["O", 0.0956, 0.5415, 0.7677], ["Sm", 0.6783, 0.4308, 0.8029], ["Sm", 0.5406, 0.3464, 0.6758], ["O", 0.0087, 0.5095, 0.6472], ["O", 0.3286, 0.7306, 0.8073], ["O", 0.8953, 0.2317, 0.7562], ["B", 0.8306, 0.5759, 0.8881], ["Sm", 0.1115, 0.4199, 0.731], ["B", 0.9525, 0.1937, 0.7787], ["O", 0.3381, 0.1534, 0.9603], ["O", 0.3068, 0.1025, 0.7614], ["O", 0.6233, 0.785, 0.8001], ["O", 0.7301, 0.5719, 0.6946], ["Sm", 0.1832, 0.5055, 0.9337], ["O", 0.8019, 0.4594, 0.903], ["B", 0.3079, 0.0812, 0.7906], ["O", 0.4858, 0.322, 0.8989], ["Sm", 0.7788, 0.7665, 0.6713], ["Sm", 0.5113, 0.9184, 0.7972], ["O", 0.2176, 0.8568, 0.6465], ["O", 0.0214, 0.9032, 0.8917], ["O", 0.7732, 0.6538, 0.8984], ["Sm", 0.4111, 0.3304, 0.7461], ["O", 0.9979, 0.4631, 0.9591], ["O", 0.0278, 0.238, 0.6996], ["O", 0.175, 0.3333, 0.6472], ["Sm", 0.879, 0.3135, 0.6724], ["O", 0.4803, 0.5606, 0.9161], ["O", 0.7825, 0.6743, 0.9589], ["Sm", 0.669, 0.2069, 0.7441], ["O", 0.1803, 0.6574, 0.8695], ["O", 0.7578, 0.319, 0.8385], ["O", 0.0074, 0.2596, 0.8613], ["Sm", 0.3424, 0.9684, 0.9397], ["O", 0.9824, 0.9607, 0.6495], ["B", 0.1564, 0.0068, 0.8857], ["O", 0.6566, 0.2058, 0.7944], ["O", 0.475, 0.9926, 0.6428], ["Sm", 0.0818, 0.1417, 0.8303], ["O", 0.0169, 0.8594, 0.8199], ["Sm", 0.6268, 0.4802, 0.9296], ["Sm", 0.3455, 0.9777, 0.728], ["B", 0.3521, 0.9167, 0.6574], ["O", 0.799, 0.1259, 0.6458], ["O", 0.9994, 0.3752, 0.9035], ["O", 0.0599, 0.0011, 0.7133], ["O", 0.6942, 0.3256, 0.649], ["Sm", 0.8835, 0.0598, 0.7247], ["O", 0.7911, 0.1315, 0.9628], ["Sm", 0.4767, 0.1564, 0.8721], ["O", 0.0167, 0.0141, 0.9595], ["O", 0.3301, 0.9028, 0.8661], ["O", 0.2804, 0.1668, 0.8081], ["O", 0.2522, 0.5779, 0.7022], ["Sm", 0.7811, 0.0632, 0.874], ["O", 0.5413, 0.9907, 0.9617], ["Sm", 0.8627, 0.8411, 0.7891], ["O", 0.9318, 0.0581, 0.7761], ["Sm", 0.2417, 0.5011, 0.7985], ["O", 0.5381, 0.6432, 0.8451], ["O", 0.1994, 0.0925, 0.8628], ["O", 0.3546, 0.3475, 0.6991], ["Sm", 0.3478, 0.5116, 0.6696], ["O", 0.6479, 0.8158, 0.6453], ["B", 0.3857, 0.3154, 0.8171], ["O", 0.3181, 0.6673, 0.6466], ["B", 0.0103, 0.5485, 0.788], ["O", 0.4845, 0.3179, 0.8395], ["B", 0.0273, 0.8742, 0.7247], ["O", 0.6813, 0.8823, 0.9608], ["O", 0.9564, 0.4787, 0.7082], ["Sm", 0.8549, 0.576, 0.7313], ["O", 0.8616, 0.9758, 0.8402], ["Sm", 0.4139, 0.4411, 0.8722], ["O", 0.5316, 0.5134, 0.6478], ["O", 0.7217, 0.6529, 0.8167], ["B", 0.2838, 0.7797, 0.8812], ["B", 0.6881, 0.1972, 0.8228], ["O", 0.6487, 0.1395, 0.899], ["O", 0.6587, 0.4072, 0.7528], ["Sm", 0.1855, 0.1862, 0.9326], ["Sm", 0.8064, 0.2999, 0.9311], ["O", 0.7383, 0.1422, 0.7048], ["O", 0.1908, 0.3461, 0.9608], ["O", 0.1739, 0.8203, 0.9612], ["O", 0.2033, 0.3522, 0.8982], ["Sm", 0.1545, 0.1569, 0.674], ["O", 0.0506, 0.549, 0.8167], ["O", 0.6333, 0.0685, 0.836], ["O", 0.3378, 0.7805, 0.9086], ["O", 0.491, 0.1919, 0.7153], ["O", 0.9777, 0.1431, 0.907], ["Sm", 0.8704, 0.8616, 0.9292], ["Sm", 0.9714, 0.4527, 0.8599], ["Sm", 0.1482, 0.6646, 0.6789], ["O", 0.731, 0.8799, 0.7008], ["O", 0.3343, 0.9828, 0.8021], ["O", 0.2936, 0.3664, 0.8297], ["Sm", 0.5175, 0.7609, 0.924], ["B", 0.6135, 0.6888, 0.8205], ["O", 0.3684, 0.8908, 0.6859], ["Sm", 0.6261, 0.9681, 0.6734], ["O", 0.0967, 0.8027, 0.7173]]}, "structure_after_r2scan": {"lattice_angstrom": [[9.567, 5.524, 0.0], [-9.567, 5.524, 0.0], [0.0, 0.0, 46.245]], "sites_fractional": [["Ga", 0.0044, 0.5062, 0.6066], ["Ga", 0.1747, 0.8396, 0.6057], ["Ga", 0.9945, 0.9948, 0.6096], ["Ga", 0.1651, 0.3351, 0.6077], ["Ga", 0.3329, 0.6725, 0.6073], ["Ga", 0.3369, 0.1716, 0.608], ["Ga", 0.5079, 0.5023, 0.6075], ["Ga", 0.6617, 0.8355, 0.6063], ["Ga", 0.4977, 0.0036, 0.6029], ["Ga", 0.6728, 0.3306, 0.6082], ["Ga", 0.8354, 0.6656, 0.5976], ["Ga", 0.8266, 0.1576, 0.6064], ["N", 0.1682, 0.6712, 0.5917], ["N", 0.3325, 0.0069, 0.591], ["N", 0.1633, 0.165, 0.5946], ["N", 0.3373, 0.5026, 0.5943], ["N", 0.4978, 0.8353, 0.5916], ["N", 0.5066, 0.3359, 0.5934], ["N", 0.6696, 0.6706, 0.5921], ["N", 0.8331, 0.9954, 0.5924], ["N", 0.667, 0.1663, 0.5914], ["N", 0.8344, 0.4987, 0.5918], ["N", 0.0041, 0.8344, 0.5931], ["N", 0.9965, 0.3324, 0.5938], ["Ga", 0.1672, 0.6673, 0.5504], ["Ga", 0.3333, 0.0017, 0.5499], ["Ga", 0.1663, 0.1664, 0.552], ["Ga", 0.3336, 0.5003, 0.5516], ["Ga", 0.4992, 0.8331, 0.5502], ["Ga", 0.5009, 0.3332, 0.5514], ["Ga", 0.6646, 0.6671, 0.5497], ["Ga", 0.8338, 0.9996, 0.5508], ["Ga", 0.6672, 0.1671, 0.5501], ["Ga", 0.8331, 0.497, 0.5497], ["Ga", 0.0031, 0.8365, 0.5501], ["Ga", 0.9995, 0.3327, 0.5514], ["N", 0.0, 0.5, 0.5367], ["N", 0.1667, 0.8333, 0.5367], ["N", 0.0, 0.0, 0.5367], ["N", 0.1667, 0.3333, 0.5367], ["N", 0.3333, 0.6667, 0.5367], ["N", 0.3333, 0.1667, 0.5367], ["N", 0.5, 0.5, 0.5367], ["N", 0.6667, 0.8333, 0.5367], ["N", 0.5, 0.0, 0.5367], ["N", 0.6667, 0.3333, 0.5367], ["N", 0.8333, 0.6667, 0.5367], ["N", 0.8333, 0.1667, 0.5367], ["Ga", 0.0, 0.5, 0.4944], ["Ga", 0.1667, 0.8333, 0.4944], ["Ga", 0.0, 0.0, 0.4944], ["Ga", 0.1667, 0.3333, 0.4944], ["Ga", 0.3333, 0.6667, 0.4944], ["Ga", 0.3333, 0.1667, 0.4944], ["Ga", 0.5, 0.5, 0.4944], ["Ga", 0.6667, 0.8333, 0.4944], ["Ga", 0.5, 0.0, 0.4944], ["Ga", 0.6667, 0.3333, 0.4944], ["Ga", 0.8333, 0.6667, 0.4944], ["Ga", 0.8333, 0.1667, 0.4944], ["N", 0.1667, 0.6667, 0.4805], ["N", 0.3333, 1.0, 0.4805], ["N", 0.1667, 0.1667, 0.4805], ["N", 0.3333, 0.5, 0.4805], ["N", 0.5, 0.8333, 0.4805], ["N", 0.5, 0.3333, 0.4805], ["N", 0.6667, 0.6667, 0.4805], ["N", 0.8333, 1.0, 0.4805], ["N", 0.6667, 0.1667, 0.4805], ["N", 0.8333, 0.5, 0.4805], ["N", 0.0, 0.8333, 0.4805], ["N", 1.0, 0.3333, 0.4805], ["Ga", 0.1667, 0.6667, 0.4382], ["Ga", 0.3333, 1.0, 0.4382], ["Ga", 0.1667, 0.1667, 0.4382], ["Ga", 0.3333, 0.5, 0.4382], ["Ga", 0.5, 0.8333, 0.4382], ["Ga", 0.5, 0.3333, 0.4382], ["Ga", 0.6667, 0.6667, 0.4382], ["Ga", 0.8333, 1.0, 0.4382], ["Ga", 0.6667, 0.1667, 0.4382], ["Ga", 0.8333, 0.5, 0.4382], ["Ga", 0.0, 0.8333, 0.4382], ["Ga", 1.0, 0.3333, 0.4382], ["N", 0.0, 0.5, 0.4244], ["N", 0.1667, 0.8333, 0.4244], ["N", 0.0, 0.0, 0.4244], ["N", 0.1667, 0.3333, 0.4244], ["N", 0.3333, 0.6667, 0.4244], ["N", 0.3333, 0.1667, 0.4244], ["N", 0.5, 0.5, 0.4244], ["N", 0.6667, 0.8333, 0.4244], ["N", 0.5, 0.0, 0.4244], ["N", 0.6667, 0.3333, 0.4244], ["N", 0.8333, 0.6667, 0.4244], ["N", 0.8333, 0.1667, 0.4244], ["Ga", 0.0, 0.5, 0.3821], ["Ga", 0.1667, 0.8333, 0.3821], ["Ga", 0.0, 0.0, 0.3821], ["Ga", 0.1667, 0.3333, 0.3821], ["Ga", 0.3333, 0.6667, 0.3821], ["Ga", 0.3333, 0.1667, 0.3821], ["Ga", 0.5, 0.5, 0.3821], ["Ga", 0.6667, 0.8333, 0.3821], ["Ga", 0.5, 0.0, 0.3821], ["Ga", 0.6667, 0.3333, 0.3821], ["Ga", 0.8333, 0.6667, 0.3821], ["Ga", 0.8333, 0.1667, 0.3821], ["N", 0.1667, 0.6667, 0.3682], ["N", 0.3333, 1.0, 0.3682], ["N", 0.1667, 0.1667, 0.3682], ["N", 0.3333, 0.5, 0.3682], ["N", 0.5, 0.8333, 0.3682], ["N", 0.5, 0.3333, 0.3682], ["N", 0.6667, 0.6667, 0.3682], ["N", 0.8333, 1.0, 0.3682], ["N", 0.6667, 0.1667, 0.3682], ["N", 0.8333, 0.5, 0.3682], ["N", 0.0, 0.8333, 0.3682], ["N", 1.0, 0.3333, 0.3682], ["H", 0.3333, 1.0, 0.3462], ["H", 0.1667, 0.1667, 0.3462], ["H", 0.3333, 0.5, 0.3462], ["H", 0.5, 0.8333, 0.3462], ["H", 0.6667, 0.6667, 0.3462], ["H", 0.6667, 0.1667, 0.3462], ["H", 0.8333, 0.5, 0.3462], ["H", 0.0, 0.8333, 0.3462], ["H", 1.0, 0.3333, 0.3462], ["Ga", 0.0023, 0.4966, 0.9972], ["Ga", 0.1525, 0.823, 0.0], ["Ga", 0.0063, 0.0048, 0.9992], ["Ga", 0.1715, 0.3334, 0.9981], ["Ga", 0.3361, 0.6755, 0.9988], ["Ga", 0.3333, 0.1626, 0.9977], ["Ga", 0.4972, 0.5, 0.0081], ["Ga", 0.6699, 0.8349, 0.003], ["Ga", 0.5061, 0.0014, 0.0036], ["Ga", 0.672, 0.3335, 0.9989], ["Ga", 0.8279, 0.6609, 0.9985], ["Ga", 0.8382, 0.168, 0.0039], ["N", 0.165, 0.6631, 0.0137], ["N", 0.3323, 0.994, 0.0128], ["N", 0.1727, 0.169, 0.0138], ["N", 0.3328, 0.5053, 0.0139], ["N", 0.5035, 0.8336, 0.0155], ["N", 0.5016, 0.333, 0.013], ["N", 0.6656, 0.6671, 0.0149], ["N", 0.8379, 0.9999, 0.0152], ["N", 0.6697, 0.1698, 0.0155], ["N", 0.8373, 0.5008, 0.013], ["N", 0.9911, 0.8307, 0.0139], ["N", 0.0058, 0.3329, 0.0139], ["Ga", 0.1658, 0.6658, 0.0555], ["Ga", 0.3321, 0.9987, 0.0556], ["Ga", 0.1673, 0.1671, 0.0556], ["Ga", 0.3306, 0.5007, 0.0565], ["Ga", 0.4995, 0.8325, 0.057], ["Ga", 0.5001, 0.3307, 0.0563], ["Ga", 0.6688, 0.6684, 0.0574], ["Ga", 0.8352, 0.0003, 0.0568], ["Ga", 0.6672, 0.1677, 0.0571], ["Ga", 0.835, 0.5006, 0.0552], ["Ga", 0.9986, 0.8332, 0.0557], ["Ga", 0.0018, 0.3346, 0.0559], ["N", 0.0, 0.5, 0.07], ["N", 0.1667, 0.8333, 0.07], ["N", 0.0, 0.0, 0.07], ["N", 0.1667, 0.3333, 0.07], ["N", 0.3333, 0.6667, 0.07], ["N", 0.3333, 0.1667, 0.07], ["N", 0.5, 0.5, 0.07], ["N", 0.6667, 0.8333, 0.07], ["N", 0.5, 0.0, 0.07], ["N", 0.6667, 0.3333, 0.07], ["N", 0.8333, 0.6667, 0.07], ["N", 0.8333, 0.1667, 0.07], ["Ga", 0.0, 0.5, 0.1123], ["Ga", 0.1667, 0.8333, 0.1123], ["Ga", 0.0, 0.0, 0.1123], ["Ga", 0.1667, 0.3333, 0.1123], ["Ga", 0.3333, 0.6667, 0.1123], ["Ga", 0.3333, 0.1667, 0.1123], ["Ga", 0.5, 0.5, 0.1123], ["Ga", 0.6667, 0.8333, 0.1123], ["Ga", 0.5, 0.0, 0.1123], ["Ga", 0.6667, 0.3333, 0.1123], ["Ga", 0.8333, 0.6667, 0.1123], ["Ga", 0.8333, 0.1667, 0.1123], ["N", 0.1667, 0.6667, 0.1262], ["N", 0.3333, 1.0, 0.1262], ["N", 0.1667, 0.1667, 0.1262], ["N", 0.3333, 0.5, 0.1262], ["N", 0.5, 0.8333, 0.1262], ["N", 0.5, 0.3333, 0.1262], ["N", 0.6667, 0.6667, 0.1262], ["N", 0.8333, 1.0, 0.1262], ["N", 0.6667, 0.1667, 0.1262], ["N", 0.8333, 0.5, 0.1262], ["N", 0.0, 0.8333, 0.1262], ["N", 1.0, 0.3333, 0.1262], ["Ga", 0.1667, 0.6667, 0.1685], ["Ga", 0.3333, 1.0, 0.1685], ["Ga", 0.1667, 0.1667, 0.1685], ["Ga", 0.3333, 0.5, 0.1685], ["Ga", 0.5, 0.8333, 0.1685], ["Ga", 0.5, 0.3333, 0.1685], ["Ga", 0.6667, 0.6667, 0.1685], ["Ga", 0.8333, 1.0, 0.1685], ["Ga", 0.6667, 0.1667, 0.1685], ["Ga", 0.8333, 0.5, 0.1685], ["Ga", 0.0, 0.8333, 0.1685], ["Ga", 1.0, 0.3333, 0.1685], ["N", 0.0, 0.5, 0.1823], ["N", 0.1667, 0.8333, 0.1823], ["N", 0.0, 0.0, 0.1823], ["N", 0.1667, 0.3333, 0.1823], ["N", 0.3333, 0.6667, 0.1823], ["N", 0.3333, 0.1667, 0.1823], ["N", 0.5, 0.5, 0.1823], ["N", 0.6667, 0.8333, 0.1823], ["N", 0.5, 0.0, 0.1823], ["N", 0.6667, 0.3333, 0.1823], ["N", 0.8333, 0.6667, 0.1823], ["N", 0.8333, 0.1667, 0.1823], ["Ga", 0.0, 0.5, 0.2246], ["Ga", 0.1667, 0.8333, 0.2246], ["Ga", 0.0, 0.0, 0.2246], ["Ga", 0.1667, 0.3333, 0.2246], ["Ga", 0.3333, 0.6667, 0.2246], ["Ga", 0.3333, 0.1667, 0.2246], ["Ga", 0.5, 0.5, 0.2246], ["Ga", 0.6667, 0.8333, 0.2246], ["Ga", 0.5, 0.0, 0.2246], ["Ga", 0.6667, 0.3333, 0.2246], ["Ga", 0.8333, 0.6667, 0.2246], ["Ga", 0.8333, 0.1667, 0.2246], ["N", 0.1667, 0.6667, 0.2385], ["N", 0.3333, 1.0, 0.2385], ["N", 0.1667, 0.1667, 0.2385], ["N", 0.3333, 0.5, 0.2385], ["N", 0.5, 0.8333, 0.2385], ["N", 0.5, 0.3333, 0.2385], ["N", 0.6667, 0.6667, 0.2385], ["N", 0.8333, 1.0, 0.2385], ["N", 0.6667, 0.1667, 0.2385], ["N", 0.8333, 0.5, 0.2385], ["N", 0.0, 0.8333, 0.2385], ["N", 1.0, 0.3333, 0.2385], ["H", 0.3333, 1.0, 0.2605], ["H", 0.1667, 0.1667, 0.2605], ["H", 0.3333, 0.5, 0.2605], ["H", 0.5, 0.8333, 0.2605], ["H", 0.6667, 0.6667, 0.2605], ["H", 0.6667, 0.1667, 0.2605], ["H", 0.8333, 0.5, 0.2605], ["H", 0.0, 0.8333, 0.2605], ["H", 1.0, 0.3333, 0.2605], ["O", 0.8949, 0.6356, 0.7842], ["O", 0.9128, 0.8336, 0.7408], ["O", 0.4629, 0.3929, 0.7973], ["O", 0.7465, 0.8598, 0.8989], ["O", 0.3066, 0.4594, 0.757], ["O", 0.0643, 0.3007, 0.8002], ["O", 0.5293, 0.9883, 0.7469], ["O", 0.6783, 0.3328, 0.96], ["O", 0.3493, 0.7101, 0.96], ["Sm", 0.8527, 0.7797, 0.8618], ["B", 0.0456, 0.2906, 0.8914], ["O", 0.3493, 0.1933, 0.6472], ["Sm", 0.1913, 0.8005, 0.8229], ["O", 0.2673, 0.0099, 0.9043], ["O", 0.8476, 0.5538, 0.8608], ["B", 0.6783, 0.0046, 0.9621], ["O", 0.0213, 0.5432, 0.7609], ["Sm", 0.6855, 0.4359, 0.8074], ["Sm", 0.5509, 0.3471, 0.6747], ["O", 0.0081, 0.528, 0.6452], ["O", 0.3241, 0.7225, 0.8002], ["O", 0.9054, 0.2283, 0.7591], ["B", 0.7532, 0.5026, 0.8827], ["Sm", 0.1144, 0.4348, 0.7336], ["B", 0.9757, 0.2037, 0.7809], ["O", 0.3443, 0.1482, 0.959], ["O", 0.3105, 0.1454, 0.7628], ["O", 0.6178, 0.7674, 0.7952], ["O", 0.7092, 0.5635, 0.6969], ["Sm", 0.2001, 0.5176, 0.9312], ["O", 0.7201, 0.3863, 0.8992], ["B", 0.3172, 0.0894, 0.7885], ["O", 0.4274, 0.292, 0.9039], ["Sm", 0.7665, 0.7563, 0.669], ["Sm", 0.5185, 0.9124, 0.792], ["O", 0.2149, 0.8726, 0.6454], ["O", 0.024, 0.8434, 0.8978], ["O", 0.6884, 0.578, 0.891], ["Sm", 0.4415, 0.3636, 0.7445], ["O", 0.0048, 0.4606, 0.959], ["O", 0.0428, 0.2479, 0.7019], ["O", 0.1603, 0.3424, 0.6475], ["Sm", 0.9112, 0.3182, 0.6699], ["O", 0.4566, 0.5678, 0.9201], ["O", 0.7661, 0.6455, 0.9607], ["Sm", 0.6872, 0.2191, 0.7436], ["O", 0.1887, 0.6595, 0.8628], ["O", 0.7559, 0.2941, 0.8385], ["O", 0.0029, 0.2507, 0.8609], ["Sm", 0.3233, 0.9287, 0.9424], ["O", 0.9768, 0.9577, 0.6487], ["B", 0.1417, 0.9688, 0.8906], ["O", 0.6439, 0.1902, 0.7945], ["O", 0.4725, 0.0051, 0.6423], ["Sm", 0.084, 0.1247, 0.8304], ["O", 0.0296, 0.877, 0.8239], ["Sm", 0.5915, 0.4438, 0.9337], ["Sm", 0.3402, 0.992, 0.7312], ["B", 0.3485, 0.9351, 0.6569], ["O", 0.7946, 0.1182, 0.6447], ["O", 0.0098, 0.4051, 0.8995], ["O", 0.0938, 0.0201, 0.7144], ["O", 0.7055, 0.3288, 0.6466], ["Sm", 0.894, 0.0562, 0.7262], ["O", 0.7985, 0.1281, 0.9645], ["Sm", 0.489, 0.148, 0.8766], ["O", 0.02, 0.0224, 0.9599], ["O", 0.3438, 0.9033, 0.8616], ["O", 0.3146, 0.1475, 0.815], ["O", 0.2578, 0.5929, 0.7028], ["Sm", 0.7847, 0.0563, 0.8726], ["O", 0.5494, 0.9954, 0.963], ["Sm", 0.8639, 0.833, 0.7906], ["O", 0.9592, 0.0691, 0.7808], ["Sm", 0.3017, 0.5065, 0.8016], ["O", 0.492, 0.6316, 0.8376], ["O", 0.1325, 0.068, 0.8753], ["O", 0.3579, 0.3523, 0.6975], ["Sm", 0.3559, 0.5252, 0.6694], ["O", 0.6292, 0.8118, 0.645], ["B", 0.3964, 0.3044, 0.8221], ["O", 0.3166, 0.6806, 0.6461], ["B", 0.985, 0.5815, 0.7852], ["O", 0.5046, 0.3253, 0.8439], ["B", 0.0334, 0.8864, 0.7242], ["O", 0.6835, 0.8796, 0.9619], ["O", 0.9554, 0.4833, 0.7052], ["Sm", 0.8624, 0.5892, 0.7318], ["O", 0.8454, 0.9537, 0.8384], ["Sm", 0.4236, 0.4541, 0.8743], ["O", 0.5468, 0.525, 0.6466], ["O", 0.7085, 0.653, 0.8227], ["B", 0.2877, 0.7781, 0.8764], ["B", 0.6763, 0.1761, 0.8224], ["O", 0.6301, 0.0877, 0.9027], ["O", 0.6728, 0.418, 0.7575], ["Sm", 0.1977, 0.1891, 0.9272], ["Sm", 0.8203, 0.2901, 0.9298], ["O", 0.7598, 0.1532, 0.7044], ["O", 0.2139, 0.3542, 0.9598], ["O", 0.1217, 0.8123, 0.9614], ["O", 0.1991, 0.359, 0.896], ["Sm", 0.1616, 0.1618, 0.6736], ["O", 0.0321, 0.5704, 0.8118], ["O", 0.6197, 0.0475, 0.8354], ["O", 0.3282, 0.77, 0.9047], ["O", 0.5019, 0.2067, 0.7168], ["O", 0.9642, 0.1735, 0.9102], ["Sm", 0.8837, 0.839, 0.9349], ["Sm", 0.9822, 0.448, 0.8525], ["Sm", 0.1462, 0.6787, 0.6789], ["O", 0.7328, 0.8799, 0.7002], ["O", 0.3199, 0.966, 0.7876], ["O", 0.2938, 0.3364, 0.8349], ["Sm", 0.5331, 0.787, 0.9214], ["B", 0.6012, 0.6845, 0.819], ["O", 0.3613, 0.9146, 0.6859], ["Sm", 0.6186, 0.9729, 0.6755], ["O", 0.0891, 0.8018, 0.7179]]}, "definitions": "The barrier for holes is the channel's valence edge less the insulator's, and that for electrons is the insulator's conduction edge less the channel's. By our own rule, the glass's valence edge passes over one filled level for every 20 anions, which in oxides usually puts it 0.2 to 0.7 eV under the highest, and with nitrogen can put it further. Its conduction edge passes over up to as many empty levels that are spread over fewer than ten atoms.", "run_times": ["r²SCAN and HSE06 on the channel's crystal in our DFT code (4 atoms): 11 s on 16 vCPUs (Intel Xeon).", "melt, quench and vibrations of the glass with PET-MAD, 6 runs (100 atoms): 1,105 to 3,260 s each on 4 vCPUs (AMD EPYC, Intel Xeon).", "r²SCAN relaxation of the glass in our DFT code, 6 runs (100 atoms): 294 to 645 s each on 16 vCPUs (AMD EPYC, Intel Xeon).", "levels of the glass in our DFT code, once with HSE06 and twice with dielectric-dependent PBE0, 6 runs (100 atoms): 169 to 279 s each on 16 vCPUs (AMD EPYC, Intel Xeon).", "melt and quench of the insulator on the channel with PET-MAD, 10 runs (287 atoms): 917 to 2,361 s each on 16 vCPUs (AMD EPYC, Intel Xeon).", "r²SCAN relaxation of the stack in our DFT code, 10 runs (377 atoms): 479 to 1,450 s each on 16 vCPUs (AMD EPYC, Intel Xeon)."]}